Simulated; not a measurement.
{"formula": "Ba4AgGa", "space_group": "P4/mmm", "property": "electric field gradients and quadrupole couplings", "method": {"name": "r²SCAN+rVV10", "program": "dft", "known_error": "These runs use the DFT code's usual PAW data, as the ground state did."}, "notes": ["The gradients are for atoms at rest. Vzz is the tensor's principal value of largest size. A coupling is the size of eQVzz/h, for the isotope's tabulated quadrupole moment Q (Stone, IAEA, INDC(NDS)-0833, 2021). A site's number counts its element's sites in the structure's order.", "The gradients are those of the magnetic state, whose order, uneven filling of the orbitals or slight distortion can give a site a gradient or an asymmetry that the structure's symmetry forbids. Where it makes a site's atoms differ, the largest is given. An NQR line leaves out the hyperfine field of that order, which would split it.", "The remaining notes are on the crystal's structure and ground state.", "r²SCAN+rVV10 can give a metal moments that are too large, or that the real one lacks, and can choose the wrong order."], "caution": "Some of these results are doubtful; see the notes after them.", "structure": {"cell": {"a": 4.11, "c": 15.22}, "sites": [["Ba", "2g", 0, 0, 0.3761], ["Ba", "2h", 0.5, 0.5, 0.1264], ["Ag", "1a", 0, 0, 0], ["Ga", "1d", 0.5, 0.5, 0.5]], "relaxed_in": "r²SCAN+rVV10", "starting_structure": "a calculated one from the Alexandria database"}, "values": {"sites": {"Ba1": {"Vzz_1e21_V_per_m2": 1.47, "asymmetry": 0.0, "isotope": "137Ba", "quadrupole_coupling_size_MHz": 8.41, "highest_NQR_line_MHz": 4.21}, "Ba2": {"Vzz_1e21_V_per_m2": 0.3, "asymmetry": 0.0, "isotope": "137Ba", "quadrupole_coupling_size_MHz": 1.72, "highest_NQR_line_MHz": 0.86}, "Ag": {"Vzz_1e21_V_per_m2": 2.14, "asymmetry": 0.0}, "Ga": {"Vzz_1e21_V_per_m2": -1.48, "asymmetry": 0.0, "Vzz_axis": "along c", "isotope": "69Ga", "quadrupole_coupling_size_MHz": 6.1, "highest_NQR_line_MHz": 3.05}}}, "ground_state": {"method": "r²SCAN+rVV10", "program": "dft", "energy_above_hull_meV_per_atom": 14, "magnetic_order": "antiferromagnetic"}, "notes_on_the_results": {"notes": ["At Ga, a coarser mesh of k-points changes the gradient by 10%.", "At Ba1, Ba2 and Ag, a coarser mesh of k-points may change the gradient by up to a quarter, or by 0.04 × 10²¹ V/m² where it is small."]}, "run_times": {"this_property": ["r²SCAN+rVV10 single point with electric field gradients (12 atoms, 484 k-points, spin-polarised): 3.1 min on 16 vCPUs (Intel Xeon).", "r²SCAN+rVV10 single point with electric field gradients on a coarser k-mesh as a check (12 atoms, 196 k-points, spin-polarised): 4.4 min on 4 vCPUs (Intel Xeon).", "Together these used 67 vCPU-minutes."]}}